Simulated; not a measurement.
{"formula": "BaSrGe", "space_group": "P4/nmm", "property": "band gap under pressure", "method": {"name": "r²SCAN, from cells of slightly less and more volume with the shape and atoms relaxed, at 0 K", "program": "dft", "known_error": "In our tests of r²SCAN on nine mostly stiff crystals without moments, the gap's dE/d ln V was on average 1.0 eV from the measured one and its dE/dP 7 meV per GPa, though a soft crystal's error per GPa can be many times that."}, "caution": "The crystal's structure or ground state is in some doubt; see the notes after the results.", "values": {"gap_slope_with_pressure_meV_per_GPa": -79.9, "gap_slope_with_log_volume_eV": 2.01, "least_direct_gap_slope_with_log_volume_eV": 2.01, "hydrostatic_bulk_modulus_GPa": 25.2}, "structure": {"origin_choice": 2, "cell": {"a": 5.279, "c": 8.106}, "sites": [["Ba", "2c", 0.25, 0.25, 0.3736], ["Sr", "2a", 0.75, 0.25, 0], ["Ge", "2c", 0.25, 0.25, 0.7723]], "relaxed_in": "r²SCAN", "starting_structure": "a calculated one, made by putting other elements into a structure from the Materials Project or the Crystallography Open Database and relaxing it with the learned potential PET-OMat"}, "ground_state": {"method": "r²SCAN", "program": "dft", "energy_above_hull_meV_per_atom": 35, "band_gap_eV": 0.1, "magnetic_order": "none"}, "notes_on_the_results": {"notes": ["With 1% less and more volume (steps of 0.01 in ln V), and the shape and atoms relaxed, the pressure changes by +0.26 and −0.25 GPa, which is a bulk modulus of 25.2 GPa. Each 1% of volume changes a by 0.42% and c by 0.16%.", "The r²SCAN gap changes by −20 meV when squeezed and by +20 meV when stretched, so dE/d ln V is 2.01 eV and dE/dP is −79.9 meV per GPa.", "The gap stays direct, so the least direct gap has nearly the same slope.", "The remaining notes are on the crystal's structure and ground state.", "The crystal lies 35 meV per atom above another structure of this formula, one built by analogy with a form of BaCaGe, in space group Pnma.", "In r²SCAN, a gap as narrow as this crystal's is often half the real one, or less."]}, "run_times": {"this_property": ["r²SCAN relaxation in a fixed cell, 5 runs (6 atoms, 384 k-points): from 5 s (1 step) to 14 s (4 steps) on 16 vCPUs (AMD EPYC), summing to 40 s.", "r²SCAN single point with band energies, 2 runs (6 atoms): 12 s (100 k-points, bands at 78 k-points) and 15 s (192 k-points, bands at 123 k-points) on 4 vCPUs (AMD EPYC).", "Together these used 12 vCPU-minutes."]}}